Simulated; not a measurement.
{"formula": "CuPuSnS3", "space_group": "P2_1/m", "property": "Mössbauer parameters", "of": {"nucleus": "119Sn"}, "method": {"name": "r²SCAN", "program": "dft", "known_error": "In our tests its isomer shifts missed 27 measured ones by 0.12 mm/s on average, and its splittings were typically a quarter off, and too large for tin(II)."}, "notes": ["The parameters are for atoms at rest. Velocities are for the γ ray of 23.87 keV. The splitting has the sign of eQVzz, for the excited level's tabulated quadrupole moment Q of −132 mb (Stone, IAEA, INDC(NDS)-0833, 2021).", "The hyperfine field rests on the calculated magnetic order, leaves out its orbital and dipolar parts, and isn't given as a value. At Sb in Pd₂MnSb it was 15% too large (Phys. Rev. C 13, OSTI 7362589).", "The isomer shift is against CaSnO₃ or SnO₂, from the density at the nucleus by a straight line that is fitted to the measured shifts of 27 sites. How well it ranks similar crystals hasn't been tested.", "Spin–orbit coupling is left out, which can move the gradients at and beside Pu and Sn. In our tests it moved some heavy elements' by next to nothing, and Bi's in Bi₂Se₃ by over half.", "The gradients are those of the magnetic state, whose order, uneven filling of the orbitals or slight distortion can give a site a gradient or an asymmetry that the structure's symmetry forbids.", "The remaining notes are on the crystal's structure and ground state.", "A partly filled 5f shell has several states in r²SCAN, and a calculation can end in one that is up to 0.1 eV per atom above the lowest, with another gap and another ranking of the magnetic orders. An order of the 5f electrons can distort a crystal far more here than it really does: in our tests it strained a cubic one by 3.5%.", "r²SCAN puts the filled 5f levels of plutonium too high and the empty ones too low, so the real gap may be much wider than r²SCAN's.", "With spin–orbit coupling a gap in r²SCAN is usually too narrow, so it needn't be nearer the real one than the gap without.", "r²SCAN can choose the wrong magnetic order, or give one to a crystal that really has none."], "caution": "The crystal's structure or ground state is in some doubt; see the notes after the results.", "structure": {"cell": {"a": 4.087, "b": 10.574, "c": 6.688, "beta": 107.07}, "sites": [["Cu", "2e", 0.4703, 0.25, 0.9514], ["Pu", "2a", 0, 0, 0], ["Sn", "2e", 0.5942, 0.25, 0.5132], ["S", "2e", 0.0757, 0.25, 0.1482], ["S", "4f", 0.3707, 0.0755, 0.7292]], "relaxed_in": "r²SCAN", "starting_structure": "a calculated one from the Alexandria database"}, "values": {"sites": {"Sn": {"isomer_shift_mm_per_s": 3.65, "quadrupole_splitting_mm_per_s": 0.69, "Vzz_1e21_V_per_m2": -8.32, "asymmetry": 0.07, "Vzz_axis": "at 49° to its shortest bond (to S)", "contact_hyperfine_field_T": null}}}, "ground_state": {"method": "r²SCAN", "program": "dft", "energy_above_hull_meV_per_atom": 48, "magnetic_order": "ferromagnetic", "kind_of_order_is_decided_in_this_method": false}, "notes_on_the_results": {"notes": ["At Sn the calculation gives a contact hyperfine field of −7.2 T, counted as positive along the crystal's net spin moment.", "By Löwdin's projections, Sn's valence shell holds 1.84 s and 1.60 p electrons, of which the p orbital along the axis of Vzz holds 0.62 electrons, and the two across it 0.49 each on average. These counts move charge from anions to cations, so they compare only between sites with like neighbours, and to about 0.03 electron. In our tests an imbalance of under 0.2 electron followed the gradient poorly. In a few test crystals an s electron was worth about +3.6 mm/s of shift, and a p electron −0.4.", "The remaining notes are on the crystal's structure and ground state.", "The crystal's relaxation began in space group Cmcm with 12 atoms in the primitive cell, and didn't keep that symmetry.", "The ground state's moments on plutonium are the spins alone, without the orbital moments that spin–orbit coupling brings. The real moments on plutonium, and their order, may be quite different, or they may vanish.", "The magnetic order is undecided, since an order that lay near or below parallel spins in rougher runs has no final run on this structure."]}, "run_times": {"this_property": ["r²SCAN single point with electric field gradients (24 atoms, 96 k-points, spin-polarised): 4.4 min on 16 vCPUs (Intel Xeon).", "r²SCAN single point (24 atoms, 96 k-points, spin-polarised): 4.6 min on 16 vCPUs (Intel Xeon).", "Together these used 2.4 vCPU-hours."]}}